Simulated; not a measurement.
{"formula": "La3Bi7", "space_group": "Cmmm", "property": "relaxed structure and formation energy", "method": {"name": "r²SCAN+rVV10", "program": "dft"}, "notes": ["The values with spin–orbit coupling rest on a further run, with no atom moved. All the others leave it out.", "The hull is built from a list of measured and predicted phases of these elements, in the same method. Most of those were relaxed by a learned potential and then loosely by DFT, which in a few left the potential's cell as it was.", "Without spin–orbit coupling, which lowers free atoms of Tl, Pb, Bi and Po, the cohesive energy is too high.", "The states at the Fermi level are averaged over about 0.1 eV.", "A label such as La1 counts that element's sites, in the structure's order.", "The formation energy is relative to double hcp La and rhombohedral Bi.", "Our list of phases has no other structure of this formula, so none was compared."], "structure": {"cell": {"a": 4.841, "b": 27.098, "c": 4.791}, "sites": [["La", "2a", 0, 0, 0], ["La", "4i", 0, 0.1841, 0], ["Bi", "2c", 0.5, 0, 0.5], ["Bi", "4i", 0, 0.4059, 0], ["Bi", "4j", 0, 0.0955, 0.5], ["Bi", "4j", 0, 0.2947, 0.5]], "relaxed_in": "r²SCAN+rVV10", "before_relaxation": {"source": "a calculated one from the Open Quantum Materials Database", "space_group": "Cmmm", "cell": {"a": 4.836, "b": 26.913, "c": 4.838}, "sites": [["La", "2a", 0, 0, 0], ["La", "4i", 0, 0.1857, 0], ["Bi", "2c", 0.5, 0, 0.5], ["Bi", "4i", 0, 0.4047, 0], ["Bi", "4j", 0, 0.0965, 0.5], ["Bi", "4j", 0, 0.2951, 0.5]]}}, "values": {"formation_energy_eV_per_atom": -0.744, "energy_above_hull_meV_per_atom": 54, "cohesive_energy_eV_per_atom": 3.8, "band_gap_eV": 0.0, "states_at_fermi_level_per_eV_per_atom": 0.54, "unenhanced_sommerfeld_coefficient_mJ_per_K2_per_mol_of_atoms": 1.28, "density_g_per_cm3": 9.93, "volume_Å3_per_atom": 31.43, "magnetic_order": "none", "formation_energy_with_spin_orbit_eV_per_atom": -0.738, "band_gap_with_spin_orbit_eV": 0.0, "states_at_fermi_level_with_spin_orbit_per_eV_per_atom": 0.62, "dimensions_of_bonding": 3, "is_polar": false, "nearest_neighbours_Å": {"La–Bi": 3.39, "Bi–Bi": 3.41}, "neighbours": {"La1": "12 Bi (4 at 3.41, 4 at 3.52 and 4 at 3.53 Å) [cuboctahedron]", "La2": "10 Bi at 3.39 to 3.84 Å", "Bi1": "4 La at 3.41 Å and 8 Bi (4 at 3.50 and 4 at 3.54 Å) [cuboctahedron]", "Bi2": "6 Bi (4 at 3.41 and 2 at 3.50 Å) and 4 La (2 at 3.43 and 2 at 3.52 Å)", "Bi3": "4 La (2 at 3.39 and 2 at 3.53 Å) and 6 Bi (4 at 3.41 and 2 at 3.54 Å)", "Bi4": "2 Bi at 3.42 Å and 6 La (4 at 3.45 and 2 at 3.84 Å)"}, "lowest_mixture_of_other_formulas": [{"formula": "LaBi2", "space_group": "C2/m", "share_of_atoms": 0.9, "formation_energy_eV_per_atom": -0.887, "structure_is_from": "our own calculations"}, {"formula": "Bi", "share_of_atoms": 0.1}], "energy_above_that_mixture_meV_per_atom": 54}, "notes_on_the_results": {"notes": ["DFT reaches this structure both by itself and after a learned potential has taken the relaxation's first steps. No distortion of lower symmetry was looked for, except any that an order of spins or orbitals brings, so the crystal may be unstable against one.", "No lower state came from starting with parallel spins."], "on_the_method": {"known_error": "On compounds with a large volume per atom in our tests, it missed measured formation enthalpies by 0.06 eV per atom and volumes by 1.7% on average. Its competing phases and elements may have used any of our builds. Put on one zero, their energies agreed within 0.13 meV per atom in nine of ten, but about one magnetic run in fifty ended in another state."}}, "run_times": {"relaxation_and_ground_state": ["The learned potential PET-MAD, first guess at the structure, which DFT may not use (10 atoms): 14 s on 4 vCPUs (AMD EPYC).", "r²SCAN+rVV10 single point, 3 runs (10 atoms): from 12 s (100 k-points, light settings) to 18 s (30 k-points, spin-polarised) on 4 vCPUs (AMD EPYC), summing to 48 s.", "r²SCAN+rVV10 single point, 3 runs (10 atoms): from 7 s (100 k-points, spin-polarised, light settings) to 11 s (280 k-points) on 16 vCPUs (AMD EPYC), summing to 28 s.", "r²SCAN+rVV10 relaxation, 3 runs (10 atoms): from 8 s (60 k-points, 4 steps) to 22 s (280 k-points, 5 steps) on 16 vCPUs (AMD EPYC), summing to 45 s.", "r²SCAN+rVV10 single point with band energies (10 atoms, 128 k-points, bands at 147 k-points): 19 s on 16 vCPUs (AMD EPYC).", "r²SCAN+rVV10 single point with density of states (10 atoms, 60 k-points, 480-point k-mesh for the density of states): 13 s on 16 vCPUs (AMD EPYC).", "r²SCAN+rVV10+SOC single point with density of states (10 atoms, 60 k-points, 480-point k-mesh for the density of states): 32 s on 16 vCPUs (AMD EPYC).", "Together these used 41 vCPU-minutes."]}}